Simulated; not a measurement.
{"formula": "Ru4Al3B2", "space_group": "P4/mmm", "property": "orbital make-up of the electronic states", "method": {"name": "r²SCAN, with Löwdin's projections of the states", "program": "our DFT code", "known_error": "In our tests on 61 crystals, our DFT code and VASP agreed within 0.05 eV on a centre and 1 point on a share nine times in ten, but another choice of orbitals often changes a share by 10 to 60% of itself, and typically moves a centre by 0.1 eV, or by 0.3 for an early metal's d and 0.7 for a metal's p."}, "notes": ["Our DFT code projects the states on free atoms' orbitals, made orthogonal by Löwdin's method, and our own script averages over energy, so counts and shares are approximate.", "A shell's centre is the mean energy of the middle 80% of its filled states, over all its element's atoms, and its marks are the means around their 10% and 90% points. Its count includes its share of the bonds, so a formally empty shell has one too.", "Energies are from the Fermi level, and states are counted down to −12 eV, or −17 for Al 3p and B 2p. A shell may have gaps between its marks, so its centre is a mean and needn't be a level. Weight in a distant band can pull a mark far out, and the centre too.", "Densities of states are of both spins, and are converged to about 5%, except beside narrow peaks and in dips. Those at the Fermi level are averaged over about 0.1 eV, so beside a steep edge they take in its tail.", "The rest of the states lies in shells that aren't named, such as most elements' outer s, or in no orbital, as between the atoms. Most metals' empty p shells aren't projected on, so their neighbours' counts and shares take in part of that weight."], "values": {"filled_shells": {"Ru 4d": {"electrons_per_atom": 7.4, "centre_eV": -3.01, "lower_mark_eV": -6.3, "upper_mark_eV": -0.9}, "Al 3p": {"electrons_per_atom": 1.9, "centre_eV": -4.54, "lower_mark_eV": -8.8, "upper_mark_eV": -1.5}, "B 2p": {"electrons_per_atom": 2.4, "centre_eV": -4.8, "lower_mark_eV": -7.6, "upper_mark_eV": -1.9}}, "states_at_the_fermi_level_per_eV_per_atom": 0.25, "mean_states_per_eV_per_atom_in_ranges_from_the_fermi_level": {"−1.5 to 0 eV": 0.62, "−0.3 to 0 eV": 0.28, "0 to 0.3 eV": 0.19, "0 to 1.5 eV": 0.24}, "shares_at_the_fermi_level_percent": {"Ru 4d": 75, "B 2p": 10, "Al 3p": 9, "the rest": 6}, "states_at_the_fermi_level_per_eV_per_atom_of_its_element": {"Ru 4d": 0.42, "Al 3p": 0.068, "B 2p": 0.11}}, "structure": {"cell": {"a": 8.483, "c": 2.926}, "sites": [["Ru", "4j", 0.3239, 0.3239, 0], ["Ru", "4l", 0.2551, 0, 0], ["Al", "1b", 0, 0, 0.5], ["Al", "1d", 0.5, 0.5, 0.5], ["Al", "4o", 0.1536, 0.5, 0.5], ["B", "4k", 0.1941, 0.1941, 0.5]], "relaxed_in": "r²SCAN", "starting_structure": "a calculated one from the Materials Project"}, "ground_state": {"method": "r²SCAN", "program": "our DFT code", "energy_above_hull_meV_per_atom": 0, "magnetic_order": "none"}, "notes_on_the_results": {"notes": ["Within 1.5 eV of the Fermi level the density of states, per eV and atom and averaged over about 0.1 eV, is highest (0.90) at −1.35 eV. Within 1.5 eV of the Fermi level it is lowest (0.14) at +0.35 eV."]}, "run_times": {"this_property": ["Our DFT code, r²SCAN single point with density of states (18 atoms, 300 k-points, 1,408-point k-mesh for the density of states): 32 s on 16 vCPUs (AMD EPYC)."]}}